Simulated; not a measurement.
{"formula": "Ni3Cu", "space_group": "Pmmm", "property": "relaxed structure and formation energy", "method": {"name": "r²SCAN", "program": "dft", "known_error": "On magnetic metals in our tests, it missed measured formation enthalpies by 0.08 eV per atom and volumes by 2% on average. Its competing phases and elements may have used one too. Put on one zero, their energies agreed within 0.13 meV per atom in nine of ten, but about one magnetic run in fifty ended in another state."}, "notes": ["A learned potential took the relaxation's first steps, and DFT finished it. No distortion of lower symmetry was looked for, except any that an order of spins or orbitals brings, so the crystal may be unstable against one.", "The hull is built from a list of measured and predicted phases of these elements, in the same method. Most of those were relaxed by a learned potential and then loosely by DFT, which in a few left the potential's cell as it was.", "In our tests the cohesive energies of 22 transition metals missed by 0.4 eV per atom on average, and a compound carries its elements' errors in proportion.", "The states at the Fermi level are averaged over about 0.1 eV.", "A label such as Ni1 counts that element's sites, in the structure's order.", "The formation energy is relative to ferromagnetic fcc Ni and fcc Cu.", "r²SCAN can give a metal moments that are too large, or that the real one lacks, and can choose the wrong order."], "caution": "Some of these results are doubtful; see the notes after them.", "values": {"formation_energy_eV_per_atom": 0.044, "energy_above_hull_meV_per_atom": 44, "cohesive_energy_eV_per_atom": 4.42, "band_gap_eV": 0.0, "states_at_fermi_level_per_eV_per_atom": 1.08, "unenhanced_sommerfeld_coefficient_mJ_per_K2_per_mol_of_atoms": 2.54, "density_g_per_cm3": 9.28, "volume_Å3_per_atom": 10.72, "magnetic_order": "ferromagnetic", "kind_of_order_is_decided_in_this_method": true, "net_moment_μB_per_formula_unit": 1.92, "dimensions_of_bonding": 3, "is_polar": false, "nearest_neighbours_Å": {"Ni–Ni": 2.44, "Cu–Cu": 2.48}, "neighbours": {"Ni1": "10 Ni (8 at 2.46 and 2 at 2.48 Å) and 2 Cu at 2.48 Å [cuboctahedron]", "Ni2": "8 Ni at 2.44 to 2.53 Å and 4 Cu at 2.48 Å [cuboctahedron]", "Cu": "2 Cu at 2.48 Å and 10 Ni at 2.48 Å [cuboctahedron]"}, "lowest_mixture_of_other_formulas": [{"formula": "Ni", "share_of_atoms": 0.75}, {"formula": "Cu", "share_of_atoms": 0.25}], "energy_above_that_mixture_meV_per_atom": 44}, "structure": {"cell": {"a": 2.476, "b": 3.488, "c": 4.965}, "sites": [["Ni", "1a", 0, 0, 0], ["Ni", "2t", 0.5, 0.5, 0.2452], ["Cu", "1c", 0, 0, 0.5]], "relaxed_in": "r²SCAN", "before_relaxation": {"source": "a calculated one from the Alexandria database", "space_group": "Pmmm", "cell": {"a": 2.499, "b": 3.533, "c": 5.025}, "sites": [["Ni", "1a", 0, 0, 0], ["Ni", "2t", 0.5, 0.5, 0.2452], ["Cu", "1c", 0, 0, 0.5]]}}, "notes_on_the_results": {"notes": ["Another structure of this formula, one from Alexandria in space group R-3m, lies 18 meV per atom below the crystal. That structure has a formation energy of 0.026 eV per atom and 10.7 Å³ per atom, and is listed with 4 atoms in its primitive cell. On its own mesh of k-points, that structure's gap is zero in r²SCAN."]}, "run_times": {"relaxation_and_ground_state": ["The learned potential PET-OMat, first guess at the structure, which DFT may not use (4 atoms): 10 s on 4 vCPUs (AMD EPYC).", "r²SCAN single point, 10 runs: from 8 s (4 atoms, 210 k-points, spin-polarised) to 36 s (8 atoms, 480 k-points, spin-polarised, light settings) on 4 vCPUs, summing to 2.9 min.", "r²SCAN single point (8 atoms, 2,400 k-points, spin-polarised): 28 s on 16 vCPUs (AMD EPYC).", "r²SCAN relaxation, 5 runs (spin-polarised): from 8 s (4 atoms, 880 k-points, 5 steps) to 45 s (8 atoms, 2,400 k-points, 5 steps) on 16 vCPUs (AMD EPYC), summing to 2.1 min.", "r²SCAN single point, 6 runs (spin-polarised, light settings): from 25 s (4 atoms, 1,008 k-points) to 58 s (8 atoms, 504 k-points) on 4 vCPUs, summing to 4.0 min.", "r²SCAN single point, 6 runs (8 atoms, spin-polarised, light settings): from 17 s (480 k-points) to 67 s (504 k-points) on 16 vCPUs (AMD EPYC), summing to 2.8 min.", "r²SCAN relaxation (8 atoms, 432 k-points, spin-polarised, 6 steps): 76 s on 16 vCPUs (AMD EPYC).", "r²SCAN single point with band energies (4 atoms, 4,800 k-points, bands at 767 k-points, spin-polarised): 20 s on 16 vCPUs (AMD EPYC).", "Together these used 2.3 vCPU-hours."]}}